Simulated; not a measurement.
{"formula": "MgV4O8", "space_group": "Pm", "property": "Bader charges", "method": {"name": "r²SCAN+U (U = 1 eV on V), with Bader's analysis of the density", "program": "our DFT code", "known_error": "In our tests on over 100 crystals, our DFT code's and VASP's mean charges of an element differed by 0.01 e in the median, and by about 0.3 e at most, in perchlorates, where our DFT code's match a calculation with all the electrons."}, "notes": ["Sites are numbered by element in the order of the structure's list, and are given only where an element's atoms differ by 0.05 e or more.", "A Bader charge is not an oxidation state: in a salt it's usually smaller, and in an alloy it also counts how the atoms share the space.", "Our own script averages the atoms' charges, and gives any maximum of the density on a bond between two like atoms of a non-metal or metalloid to those atoms.", "The remaining notes are on the crystal's structure and ground state.", "In our tests on oxides, the gap in r²SCAN with a U missed measured ones by 0.5 eV on average, and was about as often too wide as too narrow.", "r²SCAN+U can choose the wrong magnetic order, or give one to a crystal that really has none."], "caution": "The crystal's structure or ground state is in some doubt; see the notes after the results.", "structure": {"cell": {"a": 5.036, "b": 2.991, "c": 9.133, "beta": 90.82}, "sites": [["Mg", "1a", 0, 0, 0], ["V", "1a", 0.0051, 0, 0.3046], ["V", "1a", 0.3922, 0, 0.7728], ["V", "1b", 0.4929, 0.5, 0.0739], ["V", "1b", 0.8891, 0.5, 0.5658], ["O", "1a", 0.0857, 0, 0.6673], ["O", "1a", 0.2992, 0, 0.1643], ["O", "1a", 0.6301, 0, 0.9421], ["O", "1a", 0.7481, 0, 0.4403], ["O", "1b", 0.1503, 0.5, 0.4063], ["O", "1b", 0.2148, 0.5, 0.9089], ["O", "1b", 0.5697, 0.5, 0.6883], ["O", "1b", 0.8541, 0.5, 0.1653]], "relaxed_in": "r²SCAN+U (U = 1 eV on V)", "starting_structure": "a calculated one from the Materials Project"}, "values": {"mean_charges_e": {"Mg": 1.75, "V": 2.07, "O": -1.26}, "charges_of_unlike_sites_e": {"V1": 2.17, "V2": 2.15, "V3": 1.96, "V4": 2.02, "O1": -1.17, "O2": -1.31, "O3": -1.34, "O4": -1.11, "O5": -1.11, "O6": -1.44, "O7": -1.17, "O8": -1.39}, "mean_basin_volumes_Å3": {"Mg": 4.6, "V": 7.5, "O": 12.9}}, "ground_state": {"method": "r²SCAN+U", "program": "our DFT code", "energy_above_hull_meV_per_atom": 82, "magnetic_order": "ferromagnetic"}, "notes_on_the_results": {"notes": ["The remaining notes are on the crystal's structure and ground state.", "The crystal's relaxation began in space group P1 with 13 atoms in the primitive cell, and ended within 0.03 Å of the higher symmetry of space group Pm.", "Another structure of this formula, one from the Materials Project in space group C2/m, lies 15 meV per atom below the crystal."]}, "run_times": {"this_property": ["Our DFT code, r²SCAN+U single point with Bader charges (13 atoms, 256 k-points, spin-polarised): 52 s on 16 vCPUs (AMD EPYC)."]}}